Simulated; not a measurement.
{"formula": "BaAg2GeSe2S2", "space_group": "C2", "property": "large polarons", "method": {"name": "r²SCAN+rVV10, by Fröhlich's model and Feynman's solution of it, from the band masses, the Born charges and the vibrations at Γ, with the response to a field in r²SCAN", "program": "dft", "known_error": "In our tests on six simple semiconductors and halides, the electrons' coupling lay within 20% of the value that follows from measurements in five (listed by Devreese, arXiv:cond-mat/0004497) and was half of it in CuCl (whose measured phonon we took from memory), and holes, edges of d or f bands and compounds of Pb, Bi or Po weren't tested."}, "notes": ["Spin–orbit coupling is left out. Where an edge is made of the levels of Se, other than s levels, it can change that carrier's mass severalfold, and the other values change with the mass.", "Masses are in electron masses, at the polar phonons' energy from each band edge, and α is the Fröhlich coupling. The model leaves out short-range forces, which can trap a carrier whatever its α.", "Here k is in the reciprocal vectors of the cell that is given.", "The remaining notes are on the crystal's structure and ground state.", "r²SCAN+rVV10 puts Cu's and Ag's filled d levels too high, so such a compound's gap is typically 0.6 to 1.1 eV too narrow, and can close."], "caution": "Some of these results are doubtful; see the notes after them.", "structure": {"cell": {"a": 9.76, "b": 8.09, "c": 6.895, "beta": 133.08}, "sites": [["Ag", "2a", 0, 0, 0], ["Ag", "2a", 0, 0.3772, 0], ["Ba", "2b", 0, 0.7031, 0.5], ["Ge", "2b", 0, 0.212, 0.5], ["Se", "4c", 0.1964, 0.0455, 0.8846], ["S", "4c", 0.1829, 0.3656, 0.489]], "relaxed_in": "r²SCAN+rVV10", "starting_structure": "a calculated one from the Open Quantum Materials Database"}, "values": {"electron_frohlich_coupling": null, "electron_polaron_binding_meV": null, "electron_polaron_mass_m_e": null, "hole_frohlich_coupling": 1.35, "hole_polaron_binding_meV": 25, "hole_polaron_mass_m_e": 0.55, "mean_longitudinal_polar_phonon_meV": 18}, "ground_state": {"method": "r²SCAN+rVV10", "program": "dft", "energy_above_hull_meV_per_atom": 4, "magnetic_order": "none"}, "notes_on_the_results": {"notes": ["ε∞ is 6.55 and ε₀ is 12.4, and 1/ε∞ − 1/ε₀, as a mean over directions, is 0.0713. The longitudinal polar modes that screen most lie between 6 and 47 meV. One mean stands for them only roughly.", "Electrons, at the zone-boundary point k = (0, 1, 0): the conductivity mass is 0.47, and α uses ⟨√m⟩² = 0.47. Summed over the polar modes, α is 1.43, and with a mean phonon of 18 meV the length √(ħ/2mω) is 21.0 Å. The polaron is bound by 26.4 meV, and its mass is 0.61. None of these numbers for the electrons counts as a value, since in r²SCAN+rVV10 another valley at Γ, or a flat stretch of the band, lies within 0.05 eV of their edge, and the model leaves that out.", "Holes, at the zone-boundary point k = (0, 1, 0): the conductivity mass is 0.42, and α uses ⟨√m⟩² = 0.43. Summed over the polar modes, α is 1.35, and with a mean phonon of 18 meV the length √(ħ/2mω) is 21.9 Å. The polaron is bound by 25.3 meV, and its mass is 0.55.", "With so narrow a calculated gap, ε∞ and a light band's mass can be far off, and the polarons' values with them."]}, "run_times": {"this_property": ["r²SCAN+rVV10 finite-difference Γ-point phonons with their ground state (8 atoms, 192 k-points): 4.5 min on 16 vCPUs (Intel Xeon).", "r²SCAN DFPT permittivity and Born charges with their ground state (8 atoms, 192 k-points, further k-points of its own for the field's response): 98 s on 16 vCPUs (Intel Xeon).", "r²SCAN+rVV10 single point with band energies (8 atoms, 5×5×5 k-mesh, bands at 105 k-points): 40 s on 16 vCPUs (Intel Xeon).", "r²SCAN+rVV10 single point with band energies, 2 runs (8 atoms, 5×5×5 k-mesh, bands at 5 k-points): 27 to 31 s each on 4 vCPUs (Intel Xeon).", "Together these used 1.9 vCPU-hours."]}}